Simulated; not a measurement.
{"formula": "MgPd6Cu5", "space_group": "Cmmm", "property": "optical response and colour of a metal", "method": {"name": "r²SCAN", "program": "dft", "known_error": "In our tests on 21 metals, its reflectance near 633 nm missed the measured one by 4 percentage points in the median, but by 19 to 28 in copper, TiN and AuAl₂, and in an earlier test by 38 in VN."}, "notes": ["The spectrum is that of independent particles, without local fields or spin–orbit coupling. The free electrons' damping isn't calculated, but taken as 0.1 eV. The transitions between bands are smeared by 0.1 eV, and their lifetimes, which would smooth peaks and dips, are left out.", "A reflectance is a flat surface's at normal incidence, and the colour is that of its mirror reflection in daylight. They and ε are means over polarisations. The film is free-standing and has that mean ε, and the sunlight is AM1.5G. The sphere is far smaller than the wavelength, and a value for a range is a mean over photon energy.", "r²SCAN puts the filled d bands of Cu too high, so any transitions from them begin too low, in a true metal by some tenths of an eV.", "The lowest plasmon is taken as the first energy at which ε₁ rises through zero with an ε₂ under 2, or under 5 if that zero is sharp."], "structure": {"cell": {"a": 4.242, "b": 12.726, "c": 6.014}, "sites": [["Mg", "2a", 0, 0, 0], ["Pd", "4l", 0, 0.5, 0.2546], ["Pd", "8n", 0, 0.1692, 0.2535], ["Cu", "2d", 0, 0, 0.5], ["Cu", "4i", 0, 0.3328, 0], ["Cu", "4j", 0, 0.3355, 0.5]], "relaxed_in": "r²SCAN", "starting_structure": "a calculated one from the Open Quantum Materials Database"}, "values": {"unscreened_plasma_energy_of_free_electrons_eV": 5.43, "polarisation_of_plasmon_and_onset": "none, as they are those of the mean ε", "lowest_plasmon_eV": null, "interband_onset_eV": null, "reflectance_percent": {"450 nm": 56, "550 nm": 61, "633 nm": 63, "650 nm": 64}, "permittivity_at_633_nm": {"ε1": -8.6, "ε2": 20}, "interband_ε2": {"0.5 eV": 20, "0.75 eV": 20, "1 eV": 20, "1.25 eV": 28, "1.5 eV": 30, "2 eV": 19, "3 eV": 9.5, "5 eV": 5.8}, "plasmonic_quality_−ε1/ε2_at_633_nm": 0.43, "colour_CIELAB": {"L*": 82, "a*": 0, "b*": 4, "C*": 4}, "sunlight_absorbed_by_an_opaque_piece_percent": 37, "daylight_through_a_10_nm_film_percent": 25, "width_of_hyperbolic_range_eV": 0.0, "absorption_of_a_small_sphere_in_water_um2_per_um3": {"400 to 700 nm": 19, "700 to 1350 nm": 5.1}, "mean_interband_ε2_from_800_to_2500_nm": 24}, "ground_state": {"method": "r²SCAN", "program": "dft", "energy_above_hull_meV_per_atom": 0, "magnetic_order": "none"}, "notes_on_the_results": {"notes": ["The free electrons' plasma energy is 5.43 eV (5.5 along a, 5.4 along b and 5.4 along c). The mean ε₁ first rises through zero at 1.14 eV, but with an ε₂ of 26 that is too damped to count as a plasmon. The mean ε has no plasmon up to 24 eV.", "Up to 8 eV, the mean ε₂ of the transitions between bands has a local peak of 31 at 1.4 eV. It is already over 1 at 0.3 eV, the lowest energy that is looked at, so no onset is given.", "The absorption of a small sphere of it in water has no strong, clear peak between 0.5 and 5 eV, but rises to 71 μm² per μm³ by 5 eV. The sphere's plasmon needs ε₁ near −3.5 and a small ε₂.", "From 1.12 eV to 1.18 eV, ε₁ is negative for one polarisation and positive for another. But to count as hyperbolic it has to be larger in size than ε₂ in both, and no such range is 0.05 eV wide. Within that stretch it comes nearest at 1.15 eV, where ε is −0.78 + 26i along a, 0.38 + 26i along b and 0.80 + 28i along c."]}, "run_times": {"this_property": ["r²SCAN single point with independent-particle optics (12 atoms, 420 k-points, 190 bands, k·p interpolation between the k-points): 4.0 min on 4 vCPUs (AMD EPYC)."]}}